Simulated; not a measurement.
{"formula": "NaMgBi", "space_group": "P4/nmm", "property": "refractive index and optical absorption", "method": {"name": "r²SCAN with spin–orbit coupling, by independent particles, with the shift that would give HSE06's gap without the coupling, and without excitons, local fields or phonons", "program": "dft", "known_error": "In our tests it missed 15 measured gaps of compounds of Tl, Pb or Bi by 0.4 eV on average, mostly too low, and eight refractive indices were 4% too high."}, "notes": ["Each transition is smeared by 0.1 eV, which limits how well an onset is placed.", "The remaining notes are on the crystal's structure and ground state.", "The ground state's two gaps alone don't show whether spin–orbit coupling has inverted the bands.", "Without spin–orbit coupling, the gap in r²SCAN+rVV10 of a compound of Pb, Bi or Po can be far wider than the real one, as it is in PbTe and Bi₂Te₃.", "With spin–orbit coupling a gap in r²SCAN+rVV10 is usually too narrow, unless the bands are inverted, so it needn't be nearer the real one than the gap without."], "caution": "Some of these results are doubtful; see the notes after them.", "values": {"refractive_index_at_long_wavelengths": 3.51, "electronic_permittivity": 12.3, "refractive_index_at_589_nm": 3.76, "refractive_index_at_589_nm_by_polarisation": {"across c": 3.8, "along c": 3.69}, "birefringence_at_long_wavelengths": 0.285, "birefringence_at_589_nm": 0.114, "abbe_number": null, "onset_of_direct_absorption_at_1_per_μm_eV": 0.46, "onset_above_band_gap_eV": 0.27, "onset_of_direct_absorption_at_10_per_μm_eV": 1.65, "direct_absorption_at_589_nm_per_μm": 18, "efficiency_of_an_ideal_solar_cell_0.5_μm_thick_by_direct_absorption_percent": 1.1}, "structure": {"origin_choice": 2, "cell": {"a": 4.689, "c": 7.76}, "sites": [["Na", "2c", 0.25, 0.25, 0.3534], ["Mg", "2a", 0.75, 0.25, 0], ["Bi", "2c", 0.25, 0.25, 0.7674]], "relaxed_in": "r²SCAN+rVV10", "starting_structure": "a calculated one, made by putting other elements into a structure from the Materials Project or the Crystallography Open Database and relaxing it with the learned potential PET-OMat"}, "ground_state": {"method": "r²SCAN+rVV10", "program": "dft", "energy_above_hull_meV_per_atom": 0, "magnetic_order": "none"}, "notes_on_the_results": {"notes": ["Every transition is moved down by 0.05 eV, which without the coupling would make the least direct gap 0.74 eV, as in HSE06. The coupling narrows r²SCAN's least direct gap by 0.55 eV, to 0.25 eV, which the shift makes 0.19 eV. It narrows r²SCAN's band gap by 0.53 eV, and the same change turns the 0.72 eV in HSE06 into 0.19 eV.", "Some polarisation reaches 1 per μm at 0.42 eV, and at 0.68 eV all of them do, a spread of 0.26 eV. By axis, it is first reached at 0.42 eV across c and 0.68 eV along c. In between, the strongest absorption falls back to 1.2 per μm, at 0.57 eV.", "Up to 7 eV, the mean ε₂, smoothed by 0.1 eV, has a peak of 20 at 3.2 eV.", "Light of 589 nm lies above the direct gap, so the index there is the real part of a complex one, which we haven't tested and which can change fast with the wavelength. The mean index rises by 0.3013 from 656 to 486 nm, for an Abbe number of 9.2, which doesn't count, since the crystal absorbs at or near those wavelengths.", "Sunlight (AM1.5G) offers 69.0 mA/cm² above the band gap of 0.19 eV, of which a film 500 nm thick on a mirror, with no reflection at its front, absorbs 62.9. With only the radiative loss of a perfect absorber with that gap, a film's efficiency would be 1.1%.", "Without the coupling, by the same functional and shift, absorption would reach 1 per μm at 0.88 eV, which is 0.16 eV above its band gap of 0.72 eV; the spread between polarisations would be 0.37 eV; at 589 nm the absorption would be 14 per μm and the index 3.98; a film's efficiency would be 20.5%."]}, "run_times": {"this_property": ["r²SCAN single point, 2 runs (6 atoms): 4 s (75 k-points) and 4 s (216 k-points) on 4 vCPUs (AMD EPYC).", "r²SCAN single point with band energies, 2 runs (6 atoms, 128 k-points): 5 s (bands at 10 k-points) and 6 s (bands at 89 k-points) on 4 vCPUs (AMD EPYC).", "HSE06 single point with band energies (6 atoms, 108 k-points, bands at 4 k-points): 12 s on 16 vCPUs (AMD EPYC).", "r²SCAN+SOC single point with band energies (6 atoms, 96 k-points, with a search for the band edges over many further k-points): 5 s on 16 vCPUs (Intel Xeon).", "r²SCAN+SOC ground state and band symmetries (6 atoms, 144 k-points): 21 s on 16 vCPUs (Intel Xeon).", "r²SCAN+SOC single point with independent-particle optics (6 atoms, 216 k-points, 13,824-point k-mesh for the optics, 130 bands): 2.9 min on 16 vCPUs (AMD EPYC).", "r²SCAN single point with independent-particle optics (6 atoms, 216 k-points, 13,824-point k-mesh for the optics, 65 bands): 28 s on 16 vCPUs (Intel Xeon).", "r²SCAN single point with independent-particle optics (6 atoms, 192 k-points, 48-point k-mesh for the optics, 65 bands, k·p interpolation between the k-points): 22 s on 4 vCPUs (AMD EPYC).", "Together these used 67 vCPU-minutes."]}}